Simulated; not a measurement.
{"formula": "Y3Ru2Ga9", "space_group": "Immm", "property": "Bader charges", "method": {"name": "r²SCAN, with Bader's analysis of the density", "program": "our DFT code", "known_error": "In our tests on over 100 crystals, our DFT code's and VASP's mean charges of an element differed by 0.01 e in the median, and by about 0.3 e at most, in perchlorates, where our DFT code's match a calculation with all the electrons."}, "notes": ["Sites are numbered by element in the order of the structure's list, and are given only where an element's atoms differ by 0.05 e or more.", "A Bader charge is not an oxidation state: in a salt it's usually smaller, and in an alloy it also counts how the atoms share the space.", "Our own script averages the atoms' charges, and gives any maximum of the density on a bond between two like atoms of a non-metal or metalloid to those atoms.", "Electrons between the atoms, as in an electride, count as an atom's unless the density has a maximum there."], "values": {"mean_charges_e": {"Y": 1.61, "Ru": -0.87, "Ga": -0.34}, "charges_of_unlike_sites_e": {"Y1": 1.57, "Y2": 1.63, "Ga1": 0.12, "Ga2": -0.31, "Ga3": -0.49}, "mean_basin_volumes_Å3": {"Y": 15.5, "Ru": 19.7, "Ga": 17.8}}, "structure": {"cell": {"a": 4.202, "b": 9.408, "c": 12.471}, "sites": [["Y", "2a", 0, 0, 0], ["Y", "4i", 0, 0, 0.3005], ["Ru", "4h", 0, 0.1746, 0.5], ["Ga", "2d", 0.5, 0, 0.5], ["Ga", "8l", 0, 0.2831, 0.1316], ["Ga", "8l", 0, 0.3638, 0.347]], "relaxed_in": "r²SCAN", "starting_structure": "a calculated one from the Alexandria database"}, "ground_state": {"method": "r²SCAN", "program": "our DFT code", "energy_above_hull_meV_per_atom": 13, "magnetic_order": "none"}, "run_times": {"this_property": ["Our DFT code, r²SCAN single point with Bader charges (14 atoms, 400 k-points): 16 s on 16 vCPUs (AMD EPYC)."]}}